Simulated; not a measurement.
{"formula": "Pd2Cu3", "space_group": "P4/mmm", "property": "electric field gradients and quadrupole couplings", "method": {"name": "r²SCAN", "program": "our DFT code", "known_error": "In our tests on 74 crystals, 83 quadrupole couplings of various elements lay typically 10% from the measured ones, and within 25% four times in five, though small ones can be far off."}, "notes": ["The gradients are for atoms at rest. Vzz is the tensor's principal value of largest size. A coupling is the size of eQVzz/h, for the isotope's tabulated quadrupole moment Q (Stone, IAEA, INDC(NDS)-0833, 2021). A site's number counts its element's sites in the structure's order."], "caution": "Some of these results are doubtful; see the notes after them.", "values": {"sites": {"Pd1": {"Vzz_1e21_V_per_m2": 0.71, "asymmetry": 0.0, "isotope": "105Pd", "quadrupole_coupling_size_MHz": 11.4, "highest_NQR_line_MHz": 3.41}, "Pd2": {"Vzz_1e21_V_per_m2": 0.48, "asymmetry": 0.0, "isotope": "105Pd", "quadrupole_coupling_size_MHz": 7.72, "highest_NQR_line_MHz": 2.32}, "Cu1": {"Vzz_1e21_V_per_m2": -1.59, "asymmetry": 0.0, "Vzz_axis": "along c", "isotope": "63Cu", "quadrupole_coupling_size_MHz": 8.44, "highest_NQR_line_MHz": 4.22}, "Cu2": {"Vzz_1e21_V_per_m2": -0.1, "asymmetry": 0.0, "Vzz_axis": "along c", "isotope": "63Cu", "quadrupole_coupling_size_MHz": 0.513, "highest_NQR_line_MHz": 0.257}, "Cu3": {"Vzz_1e21_V_per_m2": 0.27, "asymmetry": 0.0, "Vzz_axis": "along c (towards a neighbouring Cu)", "isotope": "63Cu", "quadrupole_coupling_size_MHz": 1.42, "highest_NQR_line_MHz": 0.71}, "Cu4": {"Vzz_1e21_V_per_m2": 0.01}}}, "structure": {"cell": {"a": 2.973, "c": 14.56}, "sites": [["Pd", "2g", 0, 0, 0.1912], ["Pd", "2g", 0, 0, 0.3971], ["Cu", "1a", 0, 0, 0], ["Cu", "1d", 0.5, 0.5, 0.5], ["Cu", "2h", 0.5, 0.5, 0.0891], ["Cu", "2h", 0.5, 0.5, 0.2949]], "relaxed_in": "r²SCAN", "starting_structure": "a calculated one from the Materials Project"}, "ground_state": {"method": "r²SCAN", "program": "our DFT code", "energy_above_hull_meV_per_atom": 8, "magnetic_order": "none"}, "notes_on_the_results": {"notes": ["At Cu2, a coarser mesh of k-points changes the gradient by 21%.", "At Cu4, a coarser mesh of k-points changes the gradient by 76%.", "By Löwdin's projections, Cu1's d orbitals hold 9.80 electrons, and dxy + dx²−y² − (dxz + dyz)/2 − dz² is −0.01, with z along the axis of Vzz; Cu2's d orbitals hold 9.77 electrons, and dxy + dx²−y² − (dxz + dyz)/2 − dz² is 0.00, with z along the axis of Vzz; Cu3's d orbitals hold 9.79 electrons, and dxy + dx²−y² − (dxz + dyz)/2 − dz² is +0.01, with z along the axis of Vzz. These counts move charge from anions to cations, so they compare only between sites with like neighbours, and to about 0.03 electron. A positive imbalance makes Vzz more positive, but uneven p orbitals, which aren't counted, often outweigh it.", "The gradient at Pd1 and Pd2 is what is left of large parts that cancel. In our repeats of gradients over 0.3 × 10²¹ V/m² that passed our other checks, our DFT code's and VASP's sizes differed by over a quarter at 3 of 36 sites of Pd and 12 of 55 of Pt.", "At Pd1 and Pd2, a coarser mesh of k-points may change the gradient by up to a quarter, or by 0.04 × 10²¹ V/m² where it is small.", "At Cu4 the asymmetry comes out as 0.00, with Vzz along c, and 63Cu's coupling and highest NQR line as 0.066 and 0.033 MHz. Only Vzz is given as a value, and it shows only that the gradient is near zero, since in a metal so small a one may be mostly the k-mesh's noise."]}, "run_times": {"this_property": ["Our DFT code, r²SCAN single point with electric field gradients (10 atoms, 3,136 k-points): 40 s on 16 vCPUs (Intel Xeon).", "Our DFT code, r²SCAN single point with electric field gradients (10 atoms, 1,350 k-points): 1.8 min on 4 vCPUs (Intel Xeon).", "Our DFT code, r²SCAN single point (10 atoms, 676 k-points): 72 s on 4 vCPUs (Intel Xeon).", "Together these used 23 vCPU-minutes."]}}